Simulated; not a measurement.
{"material": "amorphous Hf₀.₉Si₀.₁O₂ on GaN", "family": "amorphous insulators on GaN and silicon carbide", "design": {"channel": "GaN", "host": "Hf", "guest": "Si", "share": 0.1, "nitrogen": 0}, "what": "one cell of amorphous Hf₀.₉Si₀.₁O₂", "formula": "Hf30O66Si3", "method": "Quenched from the melt with the learned potential PET-MAD, which also gave the vibrations, and relaxed with its cell in r²SCAN (our DFT code). The gap with vibrations is from one snapshot, so its difference from the gap at rest is noisy. A gap is at Γ. It passes over one filled level for every 20 anions, and up to as many empty ones that are spread over fewer than ten atoms. The optical permittivity is from r²SCAN in VASP.", "check_against_measurements": {"summary": "Barriers for holes were compared with 18 photoemission values from three groups, mostly of simple oxides on GaN. A change of insulator within one group's values was 0.63 eV off, against 1.03 eV for predicting no change, but among the metal oxides alone it was hardly better than predicting no change. Barriers for electrons failed the same check (1.6 eV off, no better than no change), and oxynitrides, the interface's own dipole and the other properties are unchecked.", "properties": {"barrier for holes": {"bar": "missed, with an error in a change of 0.63 eV, where 0.5 was allowed and predicting no change gives 1.03", "least_change_taken_as_resolved": "0.65 eV"}}, "failed": {"barrier for electrons": "an error in a change of 1.63 eV, against a bar of 0.50 and 1.60 for predicting no change"}}, "known_limit": "Against 12 measured cases on GaN and SiC, ten of this method's conduction edges were within about 0.8 eV, as often high as low. MgO's was about 3 eV too low, and that of an oxide of Al and Ti 1.5 eV too high. So a change in the barrier for electrons between insulators was no better than predicting none.", "caveats": ["By our own rule, a cell is partly crystallised if its cations' strongest Bragg peak is over half a perfect crystal's. Glassy ones have 0.15 to 0.4 of it, and some lie between.", "The hybrid's gaps of these glasses can miss those of real films by about 2 eV either way. Silica's is 9.9 eV against a measured 8.9 (Afanas'ev and Stesmans, 2000), and MgO's barriers on GaN are 2.3 eV for holes and 0.1 for electrons, against a measured 1.2 and 2.8 (Supardan and colleagues, 2019)."], "quench_ps": 13.8, "partly_crystallised": false, "density_g_cm3": 7.673, "optical_permittivity_zz": 3.608, "gap_ev": {"r2scan": 4.45, "hse06": 5.526, "dielectric_dependent_pbe0": 6.54, "dielectric_dependent_pbe0_with_vibrations": 6.087}, "cations": {"Hf": {"anions_around": 6.067, "median_bond_angstrom": 2.095}, "Si": {"anions_around": 4.0, "median_bond_angstrom": 1.628}}, "largest_force_left_ev_angstrom": 0.049, "structure_from_learned_potential": {"lattice_angstrom": [[11.205, 0.0, 0.0], [0.0, 11.205, 0.0], [0.0, 0.0, 11.205]], "sites_fractional": [["Hf", 0.7142, 0.4868, 0.6663], ["O", 0.878, 0.4241, 0.6339], ["O", 0.3253, 0.5495, 0.8954], ["O", 0.3095, 0.0105, 0.8454], ["Hf", 0.3035, 0.8866, 0.4373], ["Hf", 0.7257, 0.6295, 0.914], ["Hf", 0.3808, 0.2236, 0.4041], ["Hf", 0.3809, 0.548, 0.5777], ["O", 0.9073, 0.6209, 0.8824], ["O", 0.6729, 0.9304, 0.1331], ["O", 0.6837, 0.6591, 0.7283], ["Hf", 0.1152, 0.6549, 0.3927], ["O", 0.3885, 0.3676, 0.5392], ["O", 0.1378, 0.8442, 0.363], ["O", 0.1667, 0.4251, 0.0922], ["Hf", 0.9905, 0.9595, 0.3697], ["Hf", 0.346, 0.0237, 0.681], ["O", 0.765, 0.0924, 0.5789], ["Hf", 0.736, 0.3107, 0.9708], ["O", 0.7783, 0.6394, 0.0875], ["O", 0.8893, 0.5985, 0.3173], ["O", 0.6769, 0.827, 0.5123], ["O", 0.173, 0.5867, 0.2388], ["O", 0.474, 0.0849, 0.0614], ["O", 0.2227, 0.5264, 0.6814], ["Hf", 0.5676, 0.7673, 0.6442], ["O", 0.9265, 0.881, 0.522], ["O", 0.7361, 0.8099, 0.9362], ["Hf", 0.823, 0.7287, 0.4432], ["Hf", 0.0304, 0.9232, 0.6585], ["Hf", 0.2451, 0.6692, 0.7932], ["O", 0.7151, 0.4539, 0.8532], ["O", 0.5103, 0.6467, 0.5035], ["O", 0.2456, 0.2019, 0.9981], ["Hf", 0.4863, 0.4572, 0.8949], ["Hf", 0.9044, 0.4595, 0.4536], ["O", 0.8387, 0.2414, 0.8243], ["Hf", 0.1948, 0.352, 0.7283], ["O", 0.3589, 0.3175, 0.7944], ["O", 0.5594, 0.2835, 0.9067], ["Hf", 0.8777, 0.2413, 0.2229], ["O", 0.1684, 0.6857, 0.9676], ["O", 0.8798, 0.8351, 0.3037], ["O", 0.7512, 0.5643, 0.5036], ["O", 0.4147, 0.5954, 0.1895], ["Si", 0.9054, 0.115, 0.8567], ["Hf", 0.503, 0.2799, 0.6681], ["O", 0.7262, 0.1906, 0.1217], ["O", 0.0823, 0.4699, 0.4176], ["O", 0.5008, 0.1614, 0.5275], ["O", 0.0648, 0.2786, 0.6188], ["O", 0.2709, 0.6597, 0.4763], ["Hf", 0.4915, 0.4007, 0.1983], ["O", 0.109, 0.7884, 0.7642], ["O", 0.682, 0.7102, 0.2857], ["Hf", 0.6239, 0.0136, 0.5198], ["Hf", 0.0876, 0.2727, 0.0157], ["O", 0.8972, 0.8599, 0.7797], ["O", 0.6533, 0.4232, 0.0994], ["O", 0.651, 0.9024, 0.7363], ["O", 0.4196, 0.8242, 0.3253], ["O", 0.4566, 0.913, 0.5779], ["O", 0.1904, 0.2504, 0.4123], ["O", 0.0014, 0.1217, 0.96], ["O", 0.0623, 0.0659, 0.5068], ["O", 0.3222, 0.0529, 0.3977], ["Hf", 0.1611, 0.3933, 0.276], ["O", 0.5839, 0.4996, 0.3149], ["Hf", 0.8616, 0.2343, 0.6218], ["Hf", 0.5098, 0.676, 0.3209], ["O", 0.3356, 0.3783, 0.2974], ["Hf", 0.7407, 0.5355, 0.228], ["O", 0.9118, 0.0754, 0.2721], ["Hf", 0.2725, 0.5639, 0.0749], ["O", 0.0577, 0.2633, 0.2071], ["O", 0.5159, 0.4734, 0.7015], ["O", 0.6775, 0.3107, 0.6355], ["Hf", 0.6002, 0.0796, 0.1825], ["O", 0.7899, 0.0316, 0.8859], ["O", 0.3969, 0.6985, 0.7041], ["Hf", 0.7962, 0.814, 0.14], ["O", 0.9031, 0.2732, 0.4538], ["O", 0.8143, 0.3895, 0.2994], ["O", 0.6258, 0.0338, 0.3535], ["O", 0.0943, 0.3612, 0.8605], ["O", 0.9773, 0.6559, 0.5105], ["O", 0.8957, 0.3269, 0.0573], ["O", 0.5529, 0.6085, 0.9458], ["Hf", 0.0021, 0.7556, 0.9156], ["O", 0.504, 0.2327, 0.27], ["O", 0.2526, 0.171, 0.6224], ["Hf", 0.3971, 0.155, 0.9248], ["O", 0.4832, 0.122, 0.7512], ["O", 0.3997, 0.413, 0.0483], ["Si", 0.136, 0.188, 0.53], ["O", 0.2131, 0.9175, 0.6048], ["O", 0.9683, 0.082, 0.7269], ["Si", 0.7627, 0.9019, 0.8285], ["O", 0.9492, 0.8423, 0.0573]]}, "structure_after_r2scan": {"lattice_angstrom": [[10.948, 0.024, -0.081], [0.024, 11.472, 0.097], [-0.081, 0.097, 11.194]], "sites_fractional": [["Hf", 0.7139, 0.4881, 0.6675], ["O", 0.8798, 0.4228, 0.6368], ["O", 0.3204, 0.5413, 0.8889], ["O", 0.3106, 0.0138, 0.8486], ["Hf", 0.3049, 0.8963, 0.4359], ["Hf", 0.7237, 0.631, 0.9131], ["Hf", 0.382, 0.2225, 0.4002], ["Hf", 0.3782, 0.5408, 0.5722], ["O", 0.9085, 0.6242, 0.8793], ["O", 0.6866, 0.942, 0.1318], ["O", 0.6821, 0.6577, 0.7267], ["Hf", 0.111, 0.6554, 0.3814], ["O", 0.3902, 0.3644, 0.5343], ["O", 0.139, 0.8439, 0.3629], ["O", 0.1644, 0.4222, 0.09], ["Hf", 0.9898, 0.9593, 0.3713], ["Hf", 0.3485, 0.0252, 0.685], ["O", 0.7638, 0.0939, 0.5824], ["Hf", 0.7402, 0.3141, 0.9746], ["O", 0.7791, 0.642, 0.0863], ["O", 0.8965, 0.6101, 0.3196], ["O", 0.6751, 0.8253, 0.5111], ["O", 0.1654, 0.583, 0.2296], ["O", 0.4749, 0.0804, 0.0668], ["O", 0.2184, 0.5181, 0.6747], ["Hf", 0.563, 0.7636, 0.64], ["O", 0.9254, 0.8819, 0.5236], ["O", 0.7285, 0.8088, 0.9347], ["Hf", 0.8254, 0.7313, 0.446], ["Hf", 0.0295, 0.9265, 0.6612], ["Hf", 0.2384, 0.6584, 0.7847], ["O", 0.7152, 0.4559, 0.8557], ["O", 0.514, 0.6409, 0.5065], ["O", 0.2507, 0.2042, 0.0002], ["Hf", 0.486, 0.4538, 0.8937], ["Hf", 0.9078, 0.4634, 0.4574], ["O", 0.8332, 0.237, 0.827], ["Hf", 0.1914, 0.3481, 0.7265], ["O", 0.3596, 0.3156, 0.7928], ["O", 0.559, 0.2831, 0.9176], ["Hf", 0.8818, 0.2454, 0.2322], ["O", 0.1696, 0.6812, 0.9614], ["O", 0.8781, 0.8388, 0.3049], ["O", 0.7553, 0.567, 0.505], ["O", 0.4123, 0.5967, 0.1895], ["Si", 0.9021, 0.1126, 0.8604], ["Hf", 0.5018, 0.278, 0.6655], ["O", 0.7288, 0.198, 0.1287], ["O", 0.0854, 0.4726, 0.4171], ["O", 0.4988, 0.1573, 0.5292], ["O", 0.059, 0.2751, 0.6164], ["O", 0.2746, 0.6417, 0.4596], ["Hf", 0.4958, 0.4024, 0.2006], ["O", 0.1108, 0.7898, 0.7613], ["O", 0.6792, 0.7111, 0.2824], ["Hf", 0.6242, 0.0091, 0.5238], ["Hf", 0.0883, 0.2711, 0.0175], ["O", 0.8949, 0.8616, 0.7808], ["O", 0.6581, 0.4272, 0.1029], ["O", 0.6465, 0.9005, 0.7311], ["O", 0.422, 0.823, 0.3329], ["O", 0.4545, 0.9139, 0.5777], ["O", 0.1891, 0.2514, 0.4151], ["O", 0.9965, 0.1231, 0.9683], ["O", 0.0576, 0.0683, 0.5083], ["O", 0.321, 0.0564, 0.3879], ["Hf", 0.1586, 0.3956, 0.2741], ["O", 0.5877, 0.501, 0.3171], ["Hf", 0.8571, 0.2359, 0.6224], ["Hf", 0.5053, 0.6736, 0.3228], ["O", 0.3356, 0.3777, 0.2959], ["Hf", 0.7444, 0.5416, 0.2275], ["O", 0.9091, 0.081, 0.2822], ["Hf", 0.2704, 0.5601, 0.0705], ["O", 0.0638, 0.2589, 0.2096], ["O", 0.5154, 0.4686, 0.7003], ["O", 0.6779, 0.3143, 0.6343], ["Hf", 0.6062, 0.0818, 0.1859], ["O", 0.7855, 0.0279, 0.885], ["O", 0.3902, 0.6931, 0.6968], ["Hf", 0.7963, 0.8136, 0.1397], ["O", 0.89, 0.2782, 0.4518], ["O", 0.8383, 0.4055, 0.2914], ["O", 0.6218, 0.0308, 0.3569], ["O", 0.0909, 0.3547, 0.8581], ["O", 0.9844, 0.6594, 0.5133], ["O", 0.9008, 0.3292, 0.0606], ["O", 0.5486, 0.6043, 0.9431], ["Hf", 0.0031, 0.7567, 0.9137], ["O", 0.5092, 0.236, 0.2696], ["O", 0.2514, 0.1698, 0.6261], ["Hf", 0.4015, 0.1532, 0.9275], ["O", 0.4873, 0.1245, 0.7538], ["O", 0.4007, 0.4179, 0.0506], ["Si", 0.1336, 0.1867, 0.5307], ["O", 0.2141, 0.9234, 0.6037], ["O", 0.9703, 0.0807, 0.7339], ["Si", 0.7578, 0.9019, 0.8285], ["O", 0.9528, 0.8354, 0.0588]]}, "run_times": ["r²SCAN and HSE06 on the channel's crystal in our DFT code (4 atoms): 11 s on 16 vCPUs (Intel Xeon).", "melt, quench and vibrations of the glass with PET-MAD, 6 runs (99 atoms): 1,576 to 2,757 s each on 4 vCPUs (AMD EPYC).", "r²SCAN relaxation of the glass in our DFT code, 6 runs (99 atoms): 158 to 299 s each on 16 vCPUs (AMD EPYC, Intel Xeon).", "levels of the glass in our DFT code, once with HSE06 and twice with dielectric-dependent PBE0, 6 runs (99 atoms): 419 to 753 s each on 16 vCPUs (AMD EPYC, Intel Xeon).", "melt and quench of the insulator on the channel with PET-MAD, 10 runs (285 atoms): 712 to 1,735 s each on 16 vCPUs (AMD EPYC, Intel Xeon).", "r²SCAN relaxation of the stack in our DFT code, 10 runs (375 atoms): 466 to 1,391 s each on 16 vCPUs (AMD EPYC, Intel Xeon)."]}